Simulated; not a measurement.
{"formula": "Rh6IrZn", "space_group": "C2/m", "property": "electric field gradients and quadrupole couplings", "method": {"name": "r²SCAN", "program": "dft", "known_error": "These runs use's own PAW data, which differ from the ground state's."}, "notes": ["The gradients are for atoms at rest. Vzz is the tensor's principal value of largest size. A coupling is the size of eQVzz/h, for the isotope's tabulated quadrupole moment Q (Stone, IAEA, INDC(NDS)-0833, 2021). A site's number counts its element's sites in the structure's order.", "Spin–orbit coupling is left out, which can move the gradients at and beside Ir. In our tests it moved some heavy elements' by next to nothing, and Bi's in Bi₂Se₃ by over half."], "caution": "Some of these results are doubtful; see the notes after them.", "values": {"sites": {"Rh1": {"Vzz_1e21_V_per_m2": 1.96, "asymmetry": 0.68}, "Rh2": {"Vzz_1e21_V_per_m2": 1.34, "asymmetry": 0.89}, "Rh3": {"Vzz_1e21_V_per_m2": -1.76, "asymmetry": 0.12}, "Ir": {"Vzz_1e21_V_per_m2": 4.0, "asymmetry": 0.63, "Vzz_axis": "along b", "isotope": "191Ir", "quadrupole_coupling_size_MHz": 78.8, "highest_NQR_line_MHz": 42.0}, "Zn": {"Vzz_1e21_V_per_m2": -0.83, "asymmetry": 0.08, "isotope": "67Zn", "quadrupole_coupling_size_MHz": 2.44, "highest_NQR_line_MHz": 0.731}}}, "structure": {"cell": {"a": 8.472, "b": 3.808, "c": 7.641, "beta": 116.95}, "sites": [["Rh", "4i", 0.246, 0, 0.8716], ["Rh", "4i", 0.2512, 0, 0.3771], ["Rh", "4i", 0.4983, 0, 0.7545], ["Ir", "2a", 0, 0, 0], ["Zn", "2c", 0, 0, 0.5]], "relaxed_in": "r²SCAN", "starting_structure": "a calculated one from the Alexandria database"}, "ground_state": {"method": "r²SCAN", "program": "dft", "energy_above_hull_meV_per_atom": 22, "magnetic_order": "none"}, "notes_on_the_results": {"notes": ["By Löwdin's projections in the DFT code, Ir's d orbitals hold 7.82 electrons, and dxy + dx²−y² − (dxz + dyz)/2 − dz² is +0.06, with z along the axis of Vzz. These counts move charge from anions to cations, so they compare only between sites with like neighbours, and to about 0.03 electron. A positive imbalance makes Vzz more positive, but uneven p orbitals, which aren't counted, often outweigh it.", "The gradient at Ir is less sure than the known error says.", "At Rh1, Rh2, Rh3 and Zn, a coarser mesh of k-points may change the gradient by up to a quarter, or by 0.04 × 10²¹ V/m² where it is small.", "Where the asymmetry is near 1, Vzz's sign and axis say little."]}, "run_times": {"this_property": ["r²SCAN single point with electric field gradients (8 atoms, 3,888 k-points): 59 s on 16 vCPUs (Intel Xeon).", "r²SCAN single point with electric field gradients on a coarser k-mesh as a check (8 atoms, 1,920 k-points): 3.2 min on 4 vCPUs (Intel Xeon).", "r²SCAN single point (8 atoms, 882 k-points): 33 s on 16 vCPUs (Intel Xeon).", "Together these used 37 vCPU-minutes."]}}